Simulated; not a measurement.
{"formula": "SrCuCrS3", "space_group": "Cmcm", "property": "magnetic ground state among collinear orders", "method": {"name": "r²SCAN", "program": "dft", "known_error": "On insulators without a U in our tests, it told rightly whether a magnet has a net moment or is an antiferromagnet in 124 of 135, missed measured ordered moments by 0.4 μB on average, and gave an order to 9 of 22 that really have none. Its competing phases and elements may have used any of our builds. Put on one zero, their energies agreed within 0.13 meV per atom in nine of ten, but about one magnetic run in fifty ended in another state."}, "notes": ["The moments are spins alone, and a site's is that within a sphere whose radius is about 0.4 of its atom's shortest bond.", "A label such as S1 counts that element's sites, in the structure's order."], "caution": "Some of these results are doubtful; see the notes after them.", "values": {"magnetic_order": "ferromagnetic", "kind_of_order_is_decided_in_this_method": true, "net_moment_μB_per_formula_unit": 3.0, "magnetisation_T": 0.31, "site_moments_μB": {"Cr": 2.9, "S1": -0.04, "S2": -0.05}, "list_of_orders": [{"order": "parallel spins", "energy_meV_per_magnetic_atom": 0}, {"order": "spins opposed in none of the Cr–Cr pairs at 3.76 Å, none at 4.71 Å and all at 6.59 Å", "energy_meV_per_magnetic_atom": 2.2}, {"order": "spins opposed in none of the Cr–Cr pairs at 3.76 Å, half at 4.71 Å and none at 6.59 Å", "energy_meV_per_magnetic_atom": 11.7}, {"order": "spins opposed in none of the Cr–Cr pairs at 3.76 Å, half at 4.71 Å and all at 6.59 Å", "energy_meV_per_magnetic_atom": 12.3}, {"order": "spins opposed in all of the Cr–Cr pairs at 3.76 Å, none at 4.71 Å and half at 6.59 Å", "energy_meV_per_magnetic_atom": 24}]}, "structure": {"cell": {"a": 3.764, "b": 12.64, "c": 9.422}, "sites": [["Sr", "4c", 0, 0.25, 0.25], ["Cu", "4c", 0, 0.5322, 0.25], ["Cr", "4a", 0, 0, 0], ["S", "4c", 0, 0.9309, 0.25], ["S", "8f", 0, 0.3733, 0.5459]], "relaxed_in": "r²SCAN", "starting_structure": "a calculated one from the Open Quantum Materials Database"}, "ground_state": {"method": "r²SCAN", "program": "dft", "energy_above_hull_meV_per_atom": 48}, "notes_on_the_results": {"notes": ["By their coarse meshes of k-points, the list's energies can be several meV off.", "This is the lowest state found from ten collinear starts. The list's distances and energies, per Cr, are from rougher runs with fewer k-points, on the structure relaxed from parallel spins. With the full k-points, and relaxed only where that promised a gain, the best other state lies 2.2 meV per Cr higher. The list leaves out further states, from +20 up.", "Without a U, the gap in r²SCAN of a compound with moments on an open d shell can be several times too narrow."]}}